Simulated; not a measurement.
{"formula": "Rh3Zn", "space_group": "C2/m", "property": "Bader charges", "method": {"name": "r²SCAN, with Bader's analysis of the density", "program": "our DFT code", "known_error": "In our tests on over 100 crystals, our DFT code's and VASP's mean charges of an element differed by 0.01 e in the median, and by about 0.3 e at most, in perchlorates, where our DFT code's match a calculation with all the electrons."}, "notes": ["A Bader charge is not an oxidation state: in a salt it's usually smaller, and in an alloy it also counts how the atoms share the space.", "Our own script averages the atoms' charges, and gives any maximum of the density on a bond between two like atoms of a non-metal or metalloid to those atoms.", "Electrons between the atoms, as in an electride, count as an atom's unless the density has a maximum there."], "values": {"mean_charges_e": {"Rh": -0.16, "Zn": 0.48}, "mean_basin_volumes_Å3": {"Rh": 14.6, "Zn": 10.7}}, "structure": {"cell": {"a": 8.862, "b": 2.713, "c": 4.612, "beta": 100.42}, "sites": [["Rh", "2a", 0, 0, 0], ["Rh", "4i", 0.2519, 0, 0.7528], ["Zn", "2d", 0, 0.5, 0.5]], "relaxed_in": "r²SCAN", "starting_structure": "a calculated one from the Alexandria database"}, "ground_state": {"method": "r²SCAN", "program": "our DFT code", "energy_above_hull_meV_per_atom": 41, "magnetic_order": "none"}, "notes_on_the_results": {"notes": ["The remaining notes are on the crystal's structure and ground state.", "Another structure of this formula, one from the Materials Project in space group I4/mmm, lies 26 meV per atom below the crystal."]}, "run_times": {"this_property": ["Our DFT code, r²SCAN single point with Bader charges (4 atoms, 3,960 k-points): 16 s on 16 vCPUs (Intel Xeon)."]}}